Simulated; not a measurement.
{"formula": "YMoN3", "space_group": "P2_1/m", "property": "Bader charges", "method": {"name": "r²SCAN, with Bader's analysis of the density", "program": "our DFT code", "known_error": "In our tests on over 100 crystals, our DFT code's and VASP's mean charges of an element differed by 0.01 e in the median, and by about 0.3 e at most, in perchlorates, where our DFT code's match a calculation with all the electrons."}, "notes": ["Sites are numbered by element in the order of the structure's list, and are given only where an element's atoms differ by 0.05 e or more.", "A Bader charge is not an oxidation state: in a salt it's usually smaller, and in an alloy it also counts how the atoms share the space.", "Our own script averages the atoms' charges, and gives any maximum of the density on a bond between two like atoms of a non-metal or metalloid to those atoms.", "The remaining notes are on the crystal's structure and ground state.", "The gap in r²SCAN is typically 20 to 30% too narrow, by our tests."], "values": {"mean_charges_e": {"Y": 2.13, "Mo": 2.34, "N": -1.49}, "charges_of_unlike_sites_e": {"N1": -1.53, "N2": -1.52, "N3": -1.41}, "mean_basin_volumes_Å3": {"Y": 14.0, "Mo": 11.2, "N": 16.6}}, "structure": {"cell": {"a": 5.703, "b": 3.632, "c": 7.932, "beta": 109.13}, "sites": [["Y", "2e", 0.1997, 0.25, 0.3981], ["Mo", "2e", 0.3888, 0.25, 0.8177], ["N", "2e", 0.0751, 0.25, 0.652], ["N", "2e", 0.5641, 0.25, 0.6635], ["N", "2e", 0.6295, 0.25, 0.0923]], "relaxed_in": "r²SCAN", "starting_structure": "a calculated one from the Alexandria database"}, "ground_state": {"method": "r²SCAN", "program": "our DFT code", "energy_above_hull_meV_per_atom": 51, "magnetic_order": "none"}, "notes_on_the_results": {"notes": ["The basins leave out 3% of the cell, where the density is under 0.001 electrons per bohr³.", "The remaining notes are on the crystal's structure and ground state.", "The crystal lies 51 meV per atom above another structure of this formula, one from the Materials Project in space group C2/c."]}, "run_times": {"this_property": ["Our DFT code, r²SCAN single point with Bader charges (10 atoms, 240 k-points): 20 s on 4 vCPUs (AMD EPYC)."]}}